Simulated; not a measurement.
{"formula": "BaLa5In6", "space_group": "P2/m", "property": "plasma frequency and Fermi velocity", "method": {"name": "r²SCAN", "program": "The DFT code and BoltzTraP2 26.3.1", "known_error": "In our tests on 28 metals, its plasma frequencies missed the measured ones by 13% in the median and were mostly too high, most of all in the magnets Fe and FeSn, at 1.7 and 2.6 times the measured."}, "notes": ["BoltzTraP2 interpolated the bands from 3186 irreducible k-points. The sums over the Fermi surface are at 300 K, without spin–orbit coupling. The plasma frequency is Drude's, unscreened. All electrons are taken to have one mean free path λ, which isn't calculated. Correlations that make electrons heavier are left out."], "structure": {"cell": {"a": 5.795, "b": 7.774, "c": 8.903, "beta": 108.26}, "sites": [["Ba", "1a", 0, 0, 0], ["La", "1b", 0, 0.5, 0], ["La", "2m", 0.3922, 0, 0.6721], ["La", "2n", 0.3953, 0.5, 0.6685], ["In", "2j", 0.5, 0.2661, 0], ["In", "4o", 0.1013, 0.2554, 0.351]], "relaxed_in": "r²SCAN", "starting_structure": "a calculated one from the Alexandria database"}, "values": {"plasma_frequency_eV": 2.48, "rms_fermi_velocity_1e5_m_per_s": 3.19, "resistivity_times_mean_free_path_1e-16_ohm_m2": 29.6, "lowest_plasma_frequency_eV": 2.17, "highest_plasma_frequency_eV": 2.7, "resistivity_times_mean_free_path_along_best_axis_1e-16_ohm_m2": 23.8, "resistivity_times_mean_free_path_along_worst_axis_1e-16_ohm_m2": 37.0}, "ground_state": {"method": "r²SCAN", "program": "dft", "energy_above_hull_meV_per_atom": 44, "magnetic_order": "none"}, "notes_on_the_results": {"notes": ["The plasma frequency is 2.70 eV at 4° from the normal to the bc plane, 2.55 along b and 2.17 at 4° from c, with a root mean square of 2.48. On their own k-mesh, these sums have 0.73 states per eV and atom at the Fermi level.", "The resistivity times λ is 23.8 × 10⁻¹⁶ Ω m² at 10° from the normal to the bc plane, 31.1 along b and 37.0 at 10° from c, with a harmonic mean of 29.6."]}, "run_times": {"this_property": ["r²SCAN single point with band energies, 10 runs (12 atoms, 150 k-points): from 19 s (bands at 65 k-points) to 2.0 min (bands at 1,593 k-points) on 16 vCPUs (AMD EPYC), summing to 9.5 min.", "BoltzTraP2, band interpolation and Boltzmann transport, 4 runs (12 atoms): from 3 s (7 bands, 65 irreducible k-points) to 10 s (10 bands, 1,151 irreducible k-points) on 4 vCPUs (AMD EPYC), summing to 21 s.", "BoltzTraP2, band interpolation and Boltzmann transport (12 atoms, 10 bands, 3,186 irreducible k-points): 47 s on 32 vCPUs (AMD EPYC).", "Together these used 3.0 vCPU-hours."]}}